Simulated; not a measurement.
{"formula": "Mg2Pd5Pt4", "space_group": "P-1", "property": "orbital make-up of the electronic states", "method": {"name": "r²SCAN, with Löwdin's projections of the states", "program": "our DFT code", "known_error": "In our tests on 61 crystals, our DFT code and VASP agreed within 0.05 eV on a centre and 1 point on a share nine times in ten, but another choice of orbitals often changes a share by 10 to 60% of itself, and typically moves a centre by 0.1 eV, or by 0.3 for an early metal's d and 0.7 for a metal's p."}, "notes": ["Our DFT code projects the states on free atoms' orbitals, made orthogonal by Löwdin's method, and our own script averages over energy, so counts and shares are approximate.", "A shell's centre is the mean energy of the middle 80% of its filled states, over all its element's atoms, and its marks are the means around their 10% and 90% points. Its count includes its share of the bonds, so a formally empty shell has one too.", "Energies are from the Fermi level, and states are counted down to −12 eV. A shell may have gaps between its marks, so its centre is a mean and needn't be a level. Weight in a distant band can pull a mark far out, and the centre too.", "Densities of states are of both spins, and are converged to about 5%, except beside narrow peaks and in dips. Those at the Fermi level are averaged over about 0.1 eV, so beside a steep edge they take in its tail.", "The rest of the states lies in shells that aren't named, such as most elements' outer s, or in no orbital, as between the atoms. Most metals' empty p shells aren't projected on, so their neighbours' counts and shares take in part of that weight.", "These states are calculated without spin–orbit coupling, which would split Pt 5d."], "structure": {"cell": {"a": 4.775, "b": 4.85, "c": 7.376, "alpha": 89.53, "beta": 83.91, "gamma": 80.12}, "sites": [["Mg", "2i", 0.4517, 0.0973, 0.1961], ["Pd", "1a", 0, 0, 0], ["Pd", "2i", 0.0942, 0.8157, 0.6298], ["Pd", "2i", 0.3611, 0.2784, 0.5529], ["Pt", "2i", 0.1805, 0.6396, 0.2665], ["Pt", "2i", 0.274, 0.4486, 0.9151]], "relaxed_in": "r²SCAN", "starting_structure": "a calculated one from the Alexandria database"}, "values": {"filled_shells": {"Pd 4d": {"electrons_per_atom": 9.4, "centre_eV": -2.6, "lower_mark_eV": -4.8, "upper_mark_eV": -0.6}, "Pt 5d": {"electrons_per_atom": 9.1, "centre_eV": -3.13, "lower_mark_eV": -5.3, "upper_mark_eV": -0.7}}, "states_at_the_fermi_level_per_eV_per_atom": 0.97, "mean_states_per_eV_per_atom_in_ranges_from_the_fermi_level": {"−1.5 to 0 eV": 1.32, "−0.3 to 0 eV": 1.15, "0 to 0.3 eV": 0.61, "0 to 1.5 eV": 0.37}, "shares_at_the_fermi_level_percent": {"Pd 4d": 47, "Pt 5d": 45, "the rest": 8}, "states_at_the_fermi_level_per_eV_per_atom_of_its_element": {"Pd 4d": 1.0, "Pt 5d": 1.2}}, "ground_state": {"method": "r²SCAN", "program": "our DFT code", "energy_above_hull_meV_per_atom": 33, "magnetic_order": "none"}, "notes_on_the_results": {"notes": ["Within 1.5 eV of the Fermi level the density of states, per eV and atom and averaged over about 0.1 eV, is highest (1.57) at −1.40 eV. Within 1.5 eV of the Fermi level it is lowest (0.27) at +1.10 eV."]}, "run_times": {"this_property": ["Our DFT code, r²SCAN single point with density of states (11 atoms, 320 k-points, 1,764-point k-mesh for the density of states): 90 s on 16 vCPUs (AMD EPYC)."]}}